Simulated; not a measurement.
{"formula": "RhPSe", "space_group": "P2_13", "property": "point defect", "of": {"defect": "Cl on Se's site"}, "method": {"name": "HSE06 supercell at one k-point, with the atoms held where r²SCAN left them after a search in PBEsol, and corrected for its size", "program": "VASP 6.6.1, with our DFT code for the band gap and the permittivities, our DFT code for the step to the valence-band top, and pydefect 0.10.1 for the correction", "known_error": "Twenty donors' levels were 0.13 eV from measured ones on average, but the eight deeper than 0.1 eV were 0.3 off and the worst 1.2. Any check of this hybrid's levels against measurement, here or in the notes, used r²SCAN's step from the supercell's highest filled level to the valence-band top. None was repeated with the hybrid's own step, which is used here. That step is calculated in our DFT code, and is taken to be the same in VASP."}, "notes": ["Charges from +1 to −1 were calculated, in a supercell of 48 atoms whose images lie 10.1 Å apart. There, at one mean-value k-point, away from Γ, VASP relaxed eleven defect structures with PBEsol, and then, with r²SCAN, the best at each charge that the defect held. A relaxation stops, often at its first step in the second functional, once it is predicted to gain under 4 meV more in the first or 8 meV in the second, and that gain is counted. One that runs out of steps may have up to 50 meV left. The size correction (after Kumagai and Oba) uses a static permittivity of 20.", "Only the nearest neighbours are listed, so longer bonds may be left out.", "The remaining notes are on the crystal's structure and ground state.", "A real form can lie above another if it is made at high pressure or temperature. DFT can also misrank two forms, as r²SCAN puts rutile above anatase, and hcp Co above bcc.", "The gap in r²SCAN is typically 20 to 30% too narrow, by our tests."], "caution": "Some of these results are doubtful; see the notes after them.", "structure": {"cell": {"a": 5.826}, "sites": [["Rh", "4a", 0.0138, 0.0138, 0.0138], ["P", "4a", 0.6135, 0.6135, 0.6135], ["Se", "4a", 0.3847, 0.3847, 0.3847]], "relaxed_in": "r²SCAN", "starting_structure": "a calculated one from the Materials Project"}, "values": {"host_band_gap_eV": 1.85, "stable_charges": [1, 0], "further_charges_may_be_stable": true, "transition_levels": [{"charges": "+1/0", "above_valence_band_eV": null, "below_conduction_band_eV": null}]}, "ground_state": {"method": "r²SCAN", "program": "our DFT code", "energy_above_hull_meV_per_atom": 20, "magnetic_order": "none"}, "notes_on_the_results": {"notes": ["VASP then ran HSE06 on two of the defect's structures and on the perfect cell, with the atoms held. Those are the states that were stable in r²SCAN or might become so, and the hybrid hasn't tested any other charge. The valence-band top is the perfect cell's highest level, moved by HSE06's own step from its k-point to the true top, and the gap of 1.8 eV is HSE06's by our DFT code. The step from the perfect cell's highest filled level to the valence-band top is 0.36 eV, by two HSE06 runs in our DFT code on r²SCAN's structures: the perfect supercell at its one k-point, and the crystal's own cell on a k-mesh. Having only one k-point shifts that level, usually downwards through the exact exchange, and counting the step from it cancels that error.", "A carrier is widely spread in the hybrid. In so small a cell its exchange with itself and the size correction then make its level too deep, so that isn't settled.", "As the Fermi level rises through the gap, the defect's charge goes from +1 to 0. (+1/0) isn't settled, and came out 1.51 eV above the valence-band top and 0.34 eV below the conduction-band bottom. No negative state was found to be stable in the gap.", "Counting from the valence-band top, the study from r²SCAN's energies, in the same gap, has (+1/0) at 1.65 eV.", "At a charge of +1, it has 1 P at 2.40 Å and 3 Rh at 2.53 Å, where Se had 1 P at 2.31 Å and 3 Rh at 2.51 Å. At a charge of 0, with one unpaired electron and 37% of the atoms' spin on one P and two Rh, it has 3 Rh at 2.51 Å and 1 P at 2.55 Å, where Se had 1 P at 2.31 Å and 3 Rh at 2.51 Å.", "At a charge of 0 a carrier has a wide orbital, which in so small a cell gains up to 0.17 eV too much by exchange with itself, so it may be bound that much less.", "This method has missed carriers that trap themselves on low-spin Co in its oxides, so it may miss one on Rh here, and a level near a band edge may in truth be deeper. At a charge of −1 the extra electrons spread widely from each of the search's usual starting structures that settled in PBEsol, whose conduction band lies too low. So four distorted starting structures were relaxed again at a k-point where that band lies 0.13 eV higher. None gave a settled structure with those electrons localised in the gap. A DX centre isn't ruled out.", "The remaining notes are on the crystal's structure and ground state.", "The crystal lies 20 meV per atom above another structure of this formula, one from Alexandria in space group Pca2_1."]}, "run_times": {"this_property": ["Our DFT code, r²SCAN single point (12 atoms, 54 k-points): 7 s on 4 vCPUs (AMD EPYC).", "Our DFT code, HSE06 single point with band energies (12 atoms, 5×5×5 k-mesh, bands at 3 k-points): 1.7 min on 16 vCPUs (AMD EPYC).", "Our DFT code, r²SCAN single point with band energies (12 atoms, 5×5×5 k-mesh, bands at 4 k-points): 11 s on 4 vCPUs (AMD EPYC).", "Our DFT code, r²SCAN DFPT Γ-point phonons, permittivity and Born charges with their ground state (12 atoms, 5×5×5 k-mesh, further k-points of its own for the field's response): 39 s on 16 vCPUs (AMD EPYC).", "pydefect, finite-size charge corrections, 11 runs: 2 s each on 4 vCPUs, summing to 22 s.", "Our DFT code, HSE06 single point of the perfect supercell for the step to the valence-band top (48 atoms, 1 k-point): 7 s on 16 vCPUs (Intel Xeon).", "Our DFT code, HSE06 single point with band edges for the step to the valence-band top (12 atoms, 125 k-points): 13 s on 16 vCPUs (Intel Xeon).", "Its runs, timed or not, include those on the perfect crystal, and the semilocal search for the defect's structures."]}}